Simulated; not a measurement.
{"formula": "KBiTe2", "space_group": "R-3m", "property": "lattice thermal conductivity", "of": {"temperature_K": 300}, "method": {"name": "the phonons' Boltzmann equation with three-phonon, four-phonon and isotope scattering, and wave-like tunnelling between branches, on forces from r²SCAN+rVV10", "program": "The DFT code, phono3py 4.13 and FourPhonon 1.3, with our own scripts for the force constants", "known_error": "In our test of r²SCAN near 300 K on 44 crystals that are bonded in three dimensions, it lay typically 13% above single crystals' measured values and 50% above polycrystals', and one in ten was off by a factor of 2."}, "notes": ["The crystal is taken as perfectly ordered, and any mixing of its elements on one kind of site, as in a solid solution, would usually lower the conductivity, and greatly if their masses differ widely.", "The conductivity is a mean over directions, for the perfect lattice as it is at 0 K, whether or not that survives to this temperature.", "The force constants were fitted to the forces in 108 randomly displaced supercells, with Born charges found by perturbation theory with r²SCAN.", "The strongest bonds set the cubic forces' share, which says little of a loosely held atom.", "The carriers' medians are weighted by the heat that each mode carries, and that of the free path needn't be the product of the other two. These medians follow whichever modes still carry the heat, so more scattering can raise them.", "Branches are counted from the lowest at each wavevector.", "The phonons' mesh has 3,969 wavevectors, and a listed mode's share of the heat is that of all its equivalent wavevectors together. The modes nearest Γ also stand for the longer waves that the mesh misses, so their shares, and those of the lowest frequencies, depend on the mesh.", "Tunnelling between branches is in the conductivity, and is left out of the shares of the heat and of the medians.", "Wavevectors q are in the reciprocal axes of the conventional cell.", "The vibrations are calculated without spin–orbit coupling, which can shift them with such heavy atoms.", "The remaining notes are on the crystal's structure and ground state.", "Without spin–orbit coupling, the gap in r²SCAN+rVV10 of a compound of Pb, Bi or Po can be far wider than the real one, as it is in PbTe and Bi₂Te₃.", "With spin–orbit coupling a gap in r²SCAN+rVV10 is usually too narrow, so it needn't be nearer the real one than the gap without."], "values": {"conductivity_W_per_m_K": 1.7, "conductivity_by_axis_W_per_m_K": {"a": 1.8, "b": 1.8, "c": 1.4}, "isotopically_pure_conductivity_W_per_m_K": 1.7, "conductivity_in_100_nm_grains_W_per_m_K": 1.4, "conductivity_by_axis_within_one_100_nm_grain_W_per_m_K": {"a": 1.6, "b": 1.6, "c": 1.1}, "frequency_below_which_heat_is_carried_in_100_nm_grains_cm-1": {"50%": 47, "90%": 99}, "percent_of_heat_by_the_lowest_three_branches_in_100_nm_grains": 62, "lattice_thermal_diffusivity_mm2_per_s": 1.5, "isochoric_heat_capacity_MJ_per_m3_K": 1.12, "heat_carriers": {"median_free_path_nm": 10, "median_speed_km_per_s": 1.4, "median_lifetime_ps": 7.8, "percent_of_heat_capacity_that_carries_half_the_heat": 6.0}, "frequency_below_which_heat_is_carried_cm-1": {"50%": 42, "90%": 97}, "percent_of_heat_by_frequency_cm-1": {"0 to 20": 19, "20 to 40": 29, "40 to 60": 19, "60 to 80": 8, "80 to 100": 17, "100 to 120": 5, "over 120": 3}, "percent_of_heat_by_branch": {"1": 23, "2": 22, "3": 23, "4": 4, "5": 6, "6": 7, "7 to 12": 14}, "modes_that_carry_the_most_heat": [{"branch": 2, "at": "q = (1/21, 0, 1/3)", "equivalent_wavevectors": 6, "frequency_cm-1": 10, "speed_km_per_s": 1.8, "lifetime_ps": 180, "percent_of_heat": 2.8}, {"branch": 1, "at": "q = (0, 1/21, 1/3)", "equivalent_wavevectors": 6, "frequency_cm-1": 11, "speed_km_per_s": 1.8, "lifetime_ps": 140, "percent_of_heat": 2.1}, {"branch": 3, "at": "q = (1/21, 0, 0)", "equivalent_wavevectors": 6, "frequency_cm-1": 13, "speed_km_per_s": 3.3, "lifetime_ps": 31, "percent_of_heat": 1.6}, {"branch": 2, "at": "q = (1/21, 0, 0)", "equivalent_wavevectors": 6, "frequency_cm-1": 8, "speed_km_per_s": 2.1, "lifetime_ps": 66, "percent_of_heat": 1.3}, {"branch": 3, "at": "q = (0, 0, 1/3)", "equivalent_wavevectors": 2, "frequency_cm-1": 12, "speed_km_per_s": 2.7, "lifetime_ps": 74, "percent_of_heat": 1.1}, {"branch": 1, "at": "q = (1/21, 0, 1/3)", "equivalent_wavevectors": 6, "frequency_cm-1": 9, "speed_km_per_s": 1.4, "lifetime_ps": 100, "percent_of_heat": 0.9}, {"branch": 1, "at": "q = (1/21, 1/21, 1/3)", "equivalent_wavevectors": 12, "frequency_cm-1": 13, "speed_km_per_s": 2.0, "lifetime_ps": 27, "percent_of_heat": 0.8}, {"branch": 2, "at": "q = (1/21, 1/21, 1/3)", "equivalent_wavevectors": 12, "frequency_cm-1": 15, "speed_km_per_s": 2.2, "lifetime_ps": 23, "percent_of_heat": 0.8}], "heat_capacity_weighted_anharmonic_linewidth_percent_of_frequency": 3.0, "cubic_forces_at_classical_thermal_displacements_percent_of_harmonic": 25, "four_phonon_percent_of_heat_carrying_phonons_scattering": 12, "tunnelling_percent_of_conductivity": 8}, "structure": {"cell": {"a": 4.53, "c": 24.556}, "sites": [["K", "3a", 0, 0, 0], ["Bi", "3b", 0, 0, 0.5], ["Te", "6c", 0, 0, 0.2385]], "relaxed_in": "r²SCAN+rVV10", "starting_structure": "a calculated one, made by putting other elements into a structure from the Materials Project or the Crystallography Open Database and relaxing it with the learned potential PET-OMat"}, "ground_state": {"method": "r²SCAN+rVV10", "program": "dft", "energy_above_hull_meV_per_atom": 0, "magnetic_order": "none"}, "notes_on_the_results": {"notes": ["The conductivity would be 14% higher without four-phonon scattering, and 1% lower in the relaxation-time approximation.", "Our own correction for the longest sound waves, which phono3py's mesh samples poorly, gives 5% of the conductivity.", "The grains' walls are taken to scatter every phonon. The conductivity in grains includes 0.14 W/(m K) of tunnelling, which was calculated again with the walls' scattering added to the modes' widths. The values by axis within one grain include tunnelling.", "Tunnelling isn't calculated again for the mean values without four-phonon scattering and with one isotope of each element, but is held at 0.13 W/(m K).", "By the fitted force constants, the lowest optical mode at Γ is 62 cm⁻¹, moving the atoms mostly perpendicular to c, with 57% of its kinetic energy on Bi, 28% on Te and 15% on K; and the lowest mode of the waves that double the cell, at q = (0, 0, 3/2), is 25 cm⁻¹, moving the atoms mostly perpendicular to c, with 63% of its kinetic energy on Bi and 37% on Te. Under 40 cm⁻¹ the fit can be off by tens of cm⁻¹, and can hide a weak instability. A mode can be low because its atoms are heavy, so these shares needn't show which atom is held most loosely.", "A separate calculation of its harmonic spectrum, by frozen waves, found no imaginary mode at its own wavevectors."]}, "run_times": {"this_property": ["Drawing of randomly displaced supercells: 1 s on 4 vCPUs (AMD EPYC).", "r²SCAN+rVV10 single point, 62 runs: from 11 s (16 atoms, 2×2×2 k-mesh) to 49 s (32 atoms, 4 k-points) on 4 vCPUs (Intel Xeon), summing to 30 min.", "r²SCAN+rVV10 single point, 50 runs: from 7 s (20 atoms, 16 k-points) to 34 s (32 atoms, 20 k-points) on 16 vCPUs, summing to 13 min.", "r²SCAN DFPT permittivity and Born charges with their ground state (4 atoms, 108 k-points, 256-point k-mesh for the density and further k-points of its own for the field's response): 1.9 min on 4 vCPUs (Intel Xeon).", "phono3py and FourPhonon, phonon Boltzmann transport with three-phonon scattering and randomly sampled four-phonon processes, after a fit of force constants to given forces (4 atoms, 3,969 three-phonon q-points): 3.2 min on 16 vCPUs (AMD EPYC).", "Together these used 6.4 vCPU-hours."]}}